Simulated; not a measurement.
{"molecule": "LuMe3", "what": "How trimethyllutetium ionises, takes up an electron and breaks into ions, in the gas", "formula": "C3H9Lu", "ligands": {"Me": "methyl"}, "about": "Each species is calculated as one molecule in vacuum, in its lowest form found. Molecules are chosen to fill series, and some have never been made.", "series": ["The ions of MMe3, in the gas", "The ions of LuX3, in the gas", "The ions of LuMeₙ, in the gas", "Ions by the loss of Me from MMe3, in the gas", "Ions by the loss of X from LuX3, in the gas", "Ions by the loss of Me from LuMeₙ, in the gas"], "method": {"program": "PySCF 2.15.1, with density fitting. Our own code converges most of its orbitals, by direct minimisation, moves the atoms, and does some of its sums in a faster order.", "structures": "Relaxed in ωB97X-D3(BJ) and def2-TZVP (def2-SVP on C and H past 12 atoms), with core potentials beyond Kr, and with diffuse s and p functions for an anion. Differences of its forces gave the harmonic vibrations. Hirshfeld's charges and spins rest on spherical, spin-restricted Hartree–Fock atoms in their ground configurations, with fractional fillings.", "search": "A neutral's shapes, conformers and spins were searched with the learned potential OrbMol-v2, and then with DFT. Each ion was relaxed in its likely spins, first in def2-SVP, from the neutral's structure, from forms that the potential proposed and, with up to 8 atoms, from stretched and bent ones. It's the lowest form that any start reached, even if its bonds changed. Other isomers weren't searched for, and may lie lower.", "energies": "Differences of single points on those structures, with all electrons and scalar relativity (X2C), in x2c-TZVPPall with diffuse s, p and d functions (on H, x2c-TZVPall with a diffuse s). Each electronic state is the lowest found in ωB97X-D3(BJ), and the other methods start from it. Open shells are unrestricted, and so is a singlet where that was found to lower it. The main method is ωB97M-V, whose VV10 term is added after convergence, and B2GP-PLYP is a double hybrid. Each species has the spin that is lowest in ωB97M-V, unless all three other functionals put another lower. PBE0, and r²SCAN more so, tend to spread a hole or an extra electron too widely, which makes such ions too stable. An anion counts only if it holds its electron, in ωB97M-V and at its own structure, since the energy of one that doesn't depends on the basis.", "CCSD(T)": "On BHandHLYP's determinant of the same state, in x2c-QZVPPall with diffuse s to f functions (on H, x2c-TZVPPall with diffuse s and p). The empty orbitals are cut to the natural ones with fillings over about 10⁻⁴, and MP2 adds the rest. The valence is correlated, with the outer core of groups 1 to 12 and the filled d shell of groups 13 and 14. It isn't extrapolated to a complete basis.", "shared_terms": "Every method's value includes the same spin–orbit shift, from two-component X2C with Boettger's screening, in a split-valence basis, with 30% exact and 70% non-collinear Slater exchange, whose spin part is scaled where a transition metal's spin would otherwise change. In tests that scaling itself lowered a state by up to 0.14 eV (2% of an ionisation energy), and which states had it isn't recorded. The shift can also miss much of a degenerate level's lowering, which matters most in small radicals of heavy metals. Adiabatic values and thresholds are for 0 K, with the same unscaled zero-point energies. Vertical ones have none. An affinity is positive where the anion lies below the neutral.", "neutrals_whose_search_was_refined_in_PBE0-D3(BJ)_in_dft": ["LuMe3", "LuMe2", "CH3"]}, "checks_against_measurements": ["On 24 measured vertical ionisation energies of transition metals' compounds (d⁰ and d¹⁰ halides and oxides, metallocenes and two carbonyls), ωB97M-V is off by a mean of 0.22 eV (2.3%), which passes the limit of 5% that was set beforehand, as do its trends. It had no case like this one, so this counts as unchecked.", "On 23 measured adiabatic ionisation energies of transition metals' compounds (small oxides, carbonyls, Cp compounds and three monofluorides), ωB97M-V is off by a mean of 0.22 eV (2.9%), which passes the limit of 5% that was set beforehand, as do its trends. It had no case like this one, so this counts as unchecked.", "On 36 measured adiabatic electron affinities of transition metals' compounds (mostly oxides and carbonyls, with only two halides), ωB97M-V is off by a mean of 0.20 eV (9.8%), which passes the limit of 12% that was set beforehand, as do its trends. It had no case like this one, so this counts as unchecked.", "On 14 measured vertical detachment energies (two thirds of them of metal halides' closed-shell anions), ωB97M-V is off by a mean of 0.13 eV (2.7%), but that is too few to judge. It gave no value for 1 more. Its mean signed error is -2.0%, and its largest is 0.22 eV. Its differences between related molecules are 17% off, and 5 of the 5 that are clearly not zero have the right sign. The other methods' mean errors are PBE0-D3(BJ) 11.1% on 14, r²SCAN-D4 15.0% on 14, B2GP-PLYP-D3(BJ) 5.4% on 14, CCSD(T) 1.2% on 14.", "On 16 measured thresholds of dissociative ionisation (of halomethanes, three hydrides and three carbonyls), ωB97M-V is off by a mean of 0.25 eV (2.1%), which passes the limit of 3% that was set beforehand, as do its trends. It had no case like this one, so this counts as unchecked.", "Vertical affinities and the other thresholds have no check of their own."], "check_of_the_search": "120 of these molecules, of up to 25 atoms, were drawn at random and calculated again from other starts, with twice the search. Of 63 main-group ones, 59 kept their ionisation energies and adiabatic affinity within 0.05 eV (about 0.5% of an ionisation energy), and in 1 a value changed by over 0.2 eV or only one search found the ion. Of 57 with a transition metal, 54 kept their ionisation energies and adiabatic affinity within 0.05 eV (about 0.5% of an ionisation energy), and in none a value changed by over 0.2 eV or only one search found the ion.", "check_in_a_second_code": "Psi4 1.11 repeated ωB97M-V's single points for 56 small molecules drawn at random, from its own first guess and with no search for the electronic state. Of 99 adiabatic ionisation energies and affinities, 88 agree within 0.02 eV (about 0.2% of an ionisation energy, or 1% of an affinity), and 9 differ by over 0.1 eV. In 8 of those Psi4's total energies are the higher, as they would be if it stopped in a higher state. The median difference is 0.3 meV. ", "ionisation": {"vertical_ionisation_energy": {"eV": {"ωB97M-V": 8.64, "PBE0-D3(BJ)": 8.25, "r²SCAN-D4": 8.05, "B2GP-PLYP-D3(BJ)": 8.43, "CCSD(T)": 8.61}, "agreement": "They agree on its sign, and span 0.59 eV (7% of ωB97M-V's).", "of_which_eV": {"spin–orbit": -0.06}}, "adiabatic_ionisation_energy": {"eV": {"ωB97M-V": 8.04, "PBE0-D3(BJ)": 7.83, "r²SCAN-D4": 7.7, "B2GP-PLYP-D3(BJ)": 7.89, "CCSD(T)": 7.99}, "agreement": "They agree on its sign, and span 0.34 eV (4% of ωB97M-V's).", "of_which_eV": {"zero-point": 0.0, "spin–orbit": 0.01}}, "the_ion's_relaxation_from_the_neutral's_structure_in_ωB97M-V_eV": -0.67, "the_orbital_that_is_emptied_in_ωB97M-V": {"percent_on": {"C 2p": 79, "C 2s": 6, "Lu 5d": 5, "beyond the free atoms' filled and partly filled shells": 5}, "rms_radius_Å": 2.0, "without_that_electron_it_is_a": "doublet"}}, "attachment": {"vertical_electron_affinity": {"eV": {"ωB97M-V": 0.49, "PBE0-D3(BJ)": 0.66, "r²SCAN-D4": 0.71, "B2GP-PLYP-D3(BJ)": 0.59, "CCSD(T)": 0.64}, "agreement": "They agree on its sign, and span 0.22 eV (45% of ωB97M-V's).", "of_which_eV": {"spin–orbit": 0.0}}, "adiabatic_electron_affinity": {"eV": {"ωB97M-V": 0.66, "PBE0-D3(BJ)": 0.82, "r²SCAN-D4": 0.85, "B2GP-PLYP-D3(BJ)": 0.79, "CCSD(T)": 0.87}, "agreement": "They agree on its sign, and span 0.21 eV (32% of ωB97M-V's).", "of_which_eV": {"zero-point": 0.03, "spin–orbit": 0.0}}, "anion's_vertical_detachment_energy": {"eV": {"ωB97M-V": 0.74, "PBE0-D3(BJ)": 0.86, "r²SCAN-D4": 0.88, "B2GP-PLYP-D3(BJ)": 0.83, "CCSD(T)": 0.91}, "agreement": "They agree on its sign, and span 0.17 eV (23% of ωB97M-V's).", "of_which_eV": {"spin–orbit": 0.0}}, "the_ion's_relaxation_from_the_neutral's_structure_in_ωB97M-V_eV": -0.14, "the_extra_electron's_orbital_in_the_relaxed_anion_in_ωB97M-V": {"percent_on": {"Lu 6s": 35, "Lu 5d": 15, "C 2p": 7, "C 2s": 4, "beyond the free atoms' filled and partly filled shells": 39}, "rms_radius_Å": 2.8, "without_that_electron_it_is_a": "singlet"}}, "breaking": {"a_threshold_is": "The least energy that an electron has to bring, for two parts at rest in their lowest forms. An ion can appear later than that, since no barrier or rate of breaking is calculated, and attachment happens only at the molecule's resonances, which aren't calculated either. A negative threshold means that the step gives out energy. To break a bond into neutrals or an ion pair, an electron usually has to excite the molecule first, which can take several eV more than the energy given. Only the breaks that are listed were calculated, and another, such as one within a ligand or the loss of H2 or HX, may need less.", "breaks": [{"parts": [{"species": "LuMe2", "name": "dimethyllutetium", "spins": {"LuMe2": "doublet", "LuMe2⁺": "singlet", "LuMe2⁻": "singlet"}, "in_ωB97M-V_eV": {"adiabatic ionisation energy": 5.92, "adiabatic electron affinity": 0.97}}, {"species": "CH3", "name": "methyl radical", "spins": {"CH3": "doublet", "CH3⁺": "singlet", "CH3⁻": "singlet"}, "in_ωB97M-V_eV": {"adiabatic ionisation energy": 9.74, "adiabatic electron affinity": 0.05}}], "thresholds": [{"bond dissociation energy at 0 K": "LuMe3 → LuMe2 + CH3", "eV": {"ωB97M-V": 2.9, "PBE0-D3(BJ)": 2.71, "r²SCAN-D4": 2.63, "B2GP-PLYP-D3(BJ)": 2.74, "CCSD(T)": 2.79}, "agreement": "They agree on its sign, and span 0.27 eV (9% of ωB97M-V's).", "of_which_eV": {"zero-point": -0.1, "spin–orbit": 0.01}}, {"dissociative ionisation": "e⁻ + LuMe3 → LuMe2⁺ + CH3 + 2 e⁻", "eV": {"ωB97M-V": 8.82, "PBE0-D3(BJ)": 8.66, "r²SCAN-D4": 8.59, "B2GP-PLYP-D3(BJ)": 8.67, "CCSD(T)": 8.75}, "agreement": "They agree on its sign, and span 0.23 eV (3% of ωB97M-V's).", "of_which_eV": {"zero-point": -0.07, "spin–orbit": 0.02}, "dissociation_energy_of_LuMe3⁺_into_these_in_ωB97M-V_eV": 0.78}, {"dissociative ionisation": "e⁻ + LuMe3 → LuMe2 + CH3⁺ + 2 e⁻", "eV": {"ωB97M-V": 12.64, "PBE0-D3(BJ)": 12.7, "r²SCAN-D4": 12.78, "B2GP-PLYP-D3(BJ)": 12.51, "CCSD(T)": 12.6}, "agreement": "They agree on its sign, and span 0.27 eV (2% of ωB97M-V's).", "of_which_eV": {"zero-point": -0.06, "spin–orbit": 0.01}, "dissociation_energy_of_LuMe3⁺_into_these_in_ωB97M-V_eV": 4.6}, {"dissociative attachment": "e⁻ + LuMe3 → LuMe2⁻ + CH3", "eV": {"ωB97M-V": 1.93, "PBE0-D3(BJ)": 1.84, "r²SCAN-D4": 1.83, "B2GP-PLYP-D3(BJ)": 1.79, "CCSD(T)": 1.6}, "agreement": "They agree on its sign, and span 0.33 eV (17% of ωB97M-V's).", "of_which_eV": {"zero-point": -0.15, "spin–orbit": 0.01}, "dissociation_energy_of_LuMe3⁻_into_these_in_ωB97M-V_eV": 2.59}, {"dissociative attachment": "e⁻ + LuMe3 → LuMe2 + CH3⁻", "eV": {"ωB97M-V": 2.85, "PBE0-D3(BJ)": 2.78, "r²SCAN-D4": 2.76, "B2GP-PLYP-D3(BJ)": 2.78, "CCSD(T)": 2.74}, "agreement": "They agree on its sign, and span 0.11 eV (4% of ωB97M-V's).", "of_which_eV": {"zero-point": -0.13, "spin–orbit": 0.01}, "dissociation_energy_of_LuMe3⁻_into_these_in_ωB97M-V_eV": 3.51}, {"ion pair": "e⁻ + LuMe3 → LuMe2⁺ + CH3⁻ + e⁻", "eV": {"ωB97M-V": 8.77, "PBE0-D3(BJ)": 8.74, "r²SCAN-D4": 8.72, "B2GP-PLYP-D3(BJ)": 8.72, "CCSD(T)": 8.7}, "agreement": "They agree on its sign, and span 0.07 eV (1% of ωB97M-V's).", "of_which_eV": {"zero-point": -0.1, "spin–orbit": 0.02}}]}], "notes": ["In ωB97M-V the lowest dissociative ionisation here is e⁻ + LuMe3 → LuMe2⁺ + CH3 + 2 e⁻, at 8.82 eV. It's the lowest in the other methods too.", "In ωB97M-V the lowest dissociative attachment here is e⁻ + LuMe3 → LuMe2⁻ + CH3, at 1.93 eV. It's the lowest in the other methods too."]}, "structures": [{"species": "LuMe3", "spin": "singlet", "in_ωB97X-D3(BJ)": {"parts": [{"part": "Lu", "count": 1, "Hirshfeld_charge_e": 0.91}, {"part": "Me", "count": 3, "distances_Å": {"Lu–C": 2.3}, "Hirshfeld_charge_e": -0.3}], "angles_degrees": {"C–Lu–C": [114, 115]}, "zero_point_energy_eV": 2.713, "atoms_Å": "Lu 0.000 0.000 0.000; C 1.972 0.049 -1.184; H 2.821 -0.243 -0.535; H 2.210 1.056 -1.578; H 2.015 -0.637 -2.054; C 0.088 -1.232 1.941; H 0.646 -0.656 2.707; H -0.895 -1.456 2.398; H 0.622 -2.197 1.845; C -1.089 2.018 0.189; H -0.432 2.860 -0.106; H -1.406 2.218 1.231; H -2.004 2.121 -0.430"}}, {"species": "LuMe3⁺", "spin": "doublet", "⟨S²⟩_in_ωB97M-V": 0.75, "starts_relaxed": {"by the learned potential": 16, "by DFT": 3}, "in_ωB97X-D3(BJ)": {"parts": [{"part": "Lu", "count": 1, "Hirshfeld_charge_e": 1.05, "Hirshfeld_spin": 0.14}, {"part": "Me", "count": 1, "distances_Å": {"Lu–C": 2.575}, "Hirshfeld_charge_e": 0.29, "Hirshfeld_spin": 0.82}, {"part": "Me", "count": 2, "distances_Å": {"Lu–C": 2.214}, "Hirshfeld_charge_e": -0.17, "Hirshfeld_spin": 0.02}], "angles_degrees": {"C–Lu–C": [101, 102, 103]}, "zero_point_energy_eV": 2.709, "atoms_Å": "Lu 0.000 0.000 0.000; C 2.343 0.361 -1.005; H 2.763 0.072 -0.030; H 2.160 1.426 -1.204; H 2.469 -0.324 -1.853; C 0.493 -0.773 2.015; H 1.040 0.010 2.575; H -0.429 -0.971 2.595; H 1.101 -1.695 2.049; C -0.621 2.082 0.419; H 0.225 2.636 0.868; H -1.420 2.080 1.186; H -0.987 2.677 -0.438"}}, {"species": "LuMe3⁻", "spin": "doublet", "⟨S²⟩_in_ωB97M-V": 0.75, "starts_relaxed": {"by the learned potential": 16, "by DFT": 2}, "in_ωB97X-D3(BJ)": {"parts": [{"part": "Lu", "count": 1, "Hirshfeld_charge_e": 0.21, "Hirshfeld_spin": 0.87}, {"part": "Me", "count": 3, "distances_Å": {"Lu–C": 2.34}, "Hirshfeld_charge_e": -0.4, "Hirshfeld_spin": 0.04}], "angles_degrees": {"C–Lu–C": [106]}, "zero_point_energy_eV": 2.685, "atoms_Å": "Lu 0.000 0.000 0.000; C 2.100 0.241 -1.005; H 2.796 0.810 -0.353; H 2.053 0.787 -1.970; H 2.588 -0.733 -1.216; C 0.398 -1.022 2.067; H 1.122 -0.438 2.673; H -0.522 -1.119 2.681; H 0.820 -2.043 1.967; C -0.726 2.170 0.492; H 0.017 2.713 1.112; H -1.681 2.184 1.057; H -0.888 2.784 -0.418"}}], "run_times": ["ωB97X-D3(BJ) relaxations of a neutral species, with its vibrations, and its single points in four functionals and with spin–orbit coupling, and its ions at that structure, its Hartree–Fock orbitals and its dipole in small fields, in PySCF (13 atoms): 531 s on 8 vCPUs (AMD EPYC).", "CCSD(T) in a quadruple-zeta basis, in PySCF, 9 runs (9 to 13 atoms): 114 to 1,518 s each on 8 vCPUs (AMD EPYC).", "search over the ions' shapes, conformers and spins, with the learned potential OrbMol-v2, 3 runs (4 to 13 atoms): 24 to 56 s each on 4 vCPUs (AMD EPYC).", "ωB97X-D3(BJ) relaxations of a cation, with its vibrations, and its single points in four functionals and with spin–orbit coupling, in PySCF (13 atoms): 992 s on 8 vCPUs (AMD EPYC).", "ωB97X-D3(BJ) relaxations of an anion, with its vibrations, and its single points in four functionals and with spin–orbit coupling, in PySCF (13 atoms): 467 s on 8 vCPUs (AMD EPYC).", "ωB97X-D3(BJ) relaxations of a neutral species, with its vibrations, and its single points in four functionals and with spin–orbit coupling, and its ions at that structure, its Hartree–Fock orbitals and its dipole in small fields, in PySCF, 2 runs (4 to 9 atoms): 35 to 1,479 s each on 4 vCPUs (AMD EPYC).", "ωB97X-D3(BJ) relaxations of a cation, with its vibrations, and its single points in four functionals and with spin–orbit coupling, in PySCF, 2 runs (4 to 9 atoms): 17 to 856 s each on 4 vCPUs (AMD EPYC).", "ωB97X-D3(BJ) relaxations of an anion, with its vibrations, and its single points in four functionals and with spin–orbit coupling, in PySCF, 2 runs (4 to 9 atoms): 29 to 986 s each on 4 vCPUs (AMD EPYC).", "CCSD(T) in a quadruple-zeta basis, in PySCF, 3 runs (4 atoms): 9 to 14 s each on 4 vCPUs (AMD EPYC)."]}